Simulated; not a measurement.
{"formula": "CaWO4", "space_group": "I4_1/a", "property": "barrier to an ion's migration", "of": {"ion": "Ca", "charge": 2, "mechanism": "interstitial", "path": "the easiest"}, "method": {"name": "r²SCAN in a supercell, on paths from nudged elastic bands in the learned potential PET-MAD", "program": "The DFT code, with UPET 0.3.1 and ASE 3.30 for the paths", "known_error": "For insulators' own interstitials we have compared only four barriers with measurements, and plain r²SCAN was 0.2 to 0.4 eV too low for F in three fluorites, and 0.06 for Ag in AgBr."}, "notes": ["The barrier is the least energy, above the lowest form of one isolated interstitial, at which the hops that were found join into an endless path. The energy to make the interstitial, its binding to other defects, and zero-point motion are left out.", "The supercell has 72 atoms and repeats every 10.0 Å, with the crystal's lattice held. The interstitial is made by adding Ca²⁺, against a uniform background charge, so no polaron goes with it.", "The potential's own figures, the hops' lengths and the size corrections come from structures that the learned potential PET-MAD relaxed and DFT didn't. The potential was trained on r²SCAN, and has no notion of charge.", "Each energy has its own size correction, for the strain between the defect and its periodic copies, which the potential finds in a cell of 288 atoms. By a sum over point charges, the charge's interaction with its copies makes the barrier too high by about 0.6 eV divided by the static permittivity, which wasn't calculated.", "The search follows a limited number of forms and hops, and can miss a lower path.", "Fixed settings of the search for hops, unless a run says otherwise: BFGS relaxes the defect's forms to 0.015 eV/Å or for 150 steps, whichever comes first. Each hop is first relaxed halfway along, in up to 5 of the roomiest ways past the atoms in between. Only hops that may bear on a barrier, and a few more, get a band, by one of those ways. Another way gets one only if its middle lies below that band's top, so a lower way can be missed. A band starts with 5 to 9 images between its ends, and has springs of 1 eV/Å² and the improved tangent. FIRE moves it to 0.3 eV/Å or for 25 steps, and then, with its top image climbing and looser limits for the others, to 0.04 eV/Å or for 80 steps. A band that passes a resting place is split there. A top image that hasn't settled is then moved on its own, by BFGS. A hop is given up if its ends relax to other places, if over 0.12 eV/Å is left on its top image, or if an atom jumps over 2.2 Å between images. In a larger cell BFGS relaxes each form and saddle to 0.01 eV/Å or for 110 steps, with a saddle kept from moving along its unstable mode, or along its band if none is found. It counts as lost there if its fastest atom's distance to one of its 4 nearest neighbours changes by over 0.3 Å. Any band still running 120 minutes into the search is stopped, and so is any relaxation at 180 minutes.", "Fixed settings of the denser bands in PET-MAD: up to 12 hops that still have no saddle, and may decide the easiest path or the barrier that was asked for, get such bands from two starts, and keep the lower. Those have 7 to 35 images between their ends, whatever number the run has set, and springs of 5 eV/Å². FIRE moves them whole for up to 250 steps, and only then do their top images climb, by BFGS. They are given up 220 minutes into the search, and in this potential the search's other two limits on time are 180 minutes longer than usual.", "Fixed settings of DFT's correction of a hop: it takes up to 10 quasi-Newton steps, which start from the potential's force constants and move no atom over 0.2 Å. They end once the next is predicted to change the energy by under 0.02 eV, or 0.06 after the last that is allowed, and that change is added. A saddle whose first forces reach 0.15 eV/Å (rms) is also tested by a step off it, if any step is left.", "The values leave out spin–orbit coupling.", "The remaining notes are on the crystal's structure and ground state.", "In a wide-gap oxide of Ti, V, Nb, Ta, Mo or W, the gap in r²SCAN is typically 0 to 15% below the measured edge of absorption, by our tests."], "values": {"barrier_eV": 0.47, "path_crosses_the_crystal": "along a, or along a like direction in a separate row", "hops_calculated_in_DFT": [{"between": "form A and form A", "atoms_move_by_Å": [2.64, 2.62], "saddle_above_the_lowest_form_eV": 0.47}, {"between": "form B and form B", "atoms_move_by_Å": [2.64, 2.62], "saddle_above_the_lowest_form_eV": 0.51}], "energy_above_the_lowest_form_eV": {"form B": 0.0, "form A": 0.01}, "neighbours_of_the_ion_that_moves_farthest": {"at_the_limiting_saddle": "5 O at 2.17 to 2.31 Å and 3 W at 2.99 to 3.28 Å", "nearest_other_atom_there": "Ca at 2.96 Å", "nearest_O_there_had_they_not_moved": "1.77 to 2.50 Å"}, "size_correction_in_the_barrier_eV": -0.03, "by_the_learned_potential_alone": {"barrier_eV": 0.38, "energies_along_the_limiting_hop_without_size_correction_eV": [0.0, 0.19, 0.41, 0.45, 0.38, 0.17, 0.0], "limiting_hop_bows_by_Å": 0.2}}, "structure": {"origin_choice": 2, "cell": {"a": 5.243, "c": 11.341}, "sites": [["Ca", "4a", 0, 0.25, 0.125], ["W", "4b", 0, 0.25, 0.625], ["O", "16f", 0.1535, 0.0087, 0.711]], "relaxed_in": "r²SCAN", "starting_structure": "a calculated one from the Materials Project"}, "ground_state": {"method": "r²SCAN", "program": "dft", "energy_above_hull_meV_per_atom": 0, "magnetic_order": "none"}, "notes_on_the_results": {"notes": ["As the potential relaxes it, without DFT, the interstitial can rest in several forms. Form A is at (0.00, 0.25, 0.40), with 6 O at 2.19 to 2.31 Å, 3 W at 2.95 Å and 3 Ca at 2.97 to 3.23 Å. Form B, which is 0.01 eV higher, is at (0.00, 0.75, 0.14), with 6 O at 2.17 to 2.33 Å, 1 more O at 2.88 Å, 3 W at 2.94 Å and 3 Ca at 2.97 to 3.20 Å.", "On the potential's interstitial and saddle, r²SCAN found forces of 0.14 eV/Å (rms). Relaxing them in r²SCAN moved atoms by up to 0.04 Å. That took 1 step for the interstitial and 1 step for the saddle.", "Of 28 candidate hops, the potential has a finished band for 19. The search dropped 3 of the 28 beforehand, for lying over about 5 eV halfway or for sliding to another resting place. With no correction for the cell's size, it has the limiting hop's top at 0.45 eV. The lowest hops that this calculation left to the potential are one from form B to form A, in which 2 atoms move together, by 3.07 and 3.02 Å, with its top at 1.42 eV; one from form B to form A, of 3.70 Å, at 1.50 eV; one from form B to form A, in which 2 atoms move together, by 2.62 and 2.62 Å, at 1.50 eV. Those with no finished band include one from form B to form B, in which 2 atoms move, by 4.54 and 2.64 Å, whose roughly relaxed middle lies at 0.41 eV (though its saddle is probably over 1.26).", "No barrier is given for all three directions, since one candidate hop's saddle wasn't reached or wasn't sought, and the learned potential's rough energy halfway along it, 2.13 eV in this supercell, leaves open that this hop gives a lower path, once 0.79 eV is allowed for that energy's error.", "In the supercell the potential has 0.45 eV for the saddle that limits its own easiest path, and on the same structures, with no atom moved, a second potential, PET-OMat, has 0.75 eV.", "The remaining notes are on the crystal's structure and ground state.", "The crystal's relaxation began in space group C2/c with 12 atoms in the primitive cell, and ended within 0.03 Å of the higher symmetry of space group I4_1/a.", "An estimate puts this formula's other structure higher. It rests on a stored DFT result in the DFT code's r²SCAN+rVV10, shifted by a fit to the scale of the DFT code's r²SCAN. Only the shift depends on a structure that a learned potential relaxed."]}, "run_times": {"this_property": ["The learned potential PET-MAD, relaxations and nudged elastic bands for an interstitial's hops, then single points of the smaller cell in PET-OMat (73 atoms, at least 19 paths, minima and saddles relaxed again with 289 atoms): 5.1 h on 16 vCPUs (AMD EPYC).", "The learned potential PET-MAD, finite-difference Hessian to precondition DFT's steps, 4 runs (73 atoms): 57 to 77 s each on 4 vCPUs, summing to 4.2 min.", "r²SCAN single point, 3 runs (73 atoms, 1 k-point, charged cell): 29 to 32 s each on 4 vCPUs (AMD EPYC), summing to 92 s.", "r²SCAN single point, 5 runs (73 atoms, 1 k-point, charged cell): 22 to 28 s each on 4 vCPUs (AMD EPYC), summing to 2.0 min.", "Together these used 82 vCPU-hours."]}}